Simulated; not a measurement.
{"formula": "Y3CuGa3", "space_group": "C2/m", "property": "electric field gradients and quadrupole couplings", "method": {"name": "r²SCAN", "program": "dft", "known_error": "In our tests on 74 crystals, 83 quadrupole couplings of various elements lay typically 10% from the measured ones, and within 25% four times in five, though small ones can be far off."}, "notes": ["The gradients are for atoms at rest. Vzz is the tensor's principal value of largest size. A coupling is the size of eQVzz/h, for the isotope's tabulated quadrupole moment Q (Stone, IAEA, INDC(NDS)-0833, 2021). A site's number counts its element's sites in the structure's order."], "caution": "Some of these results are doubtful; see the notes after them.", "structure": {"cell": {"a": 10.571, "b": 4.327, "c": 14.209, "beta": 110.72}, "sites": [["Y", "4i", 0.0454, 0, 0.3858], ["Y", "4i", 0.1014, 0, 0.9223], ["Y", "4i", 0.2456, 0, 0.2289], ["Cu", "4i", 0.2488, 0, 0.6068], ["Ga", "4i", 0.3657, 0, 0.4557], ["Ga", "4i", 0.3888, 0, 0.924], ["Ga", "4i", 0.4619, 0, 0.7662]], "relaxed_in": "r²SCAN", "starting_structure": "a calculated one from the Alexandria database"}, "values": {"sites": {"Y1": {"Vzz_1e21_V_per_m2": 3.65, "asymmetry": 0.15}, "Y2": {"Vzz_1e21_V_per_m2": 1.81, "asymmetry": 0.45}, "Y3": {"Vzz_1e21_V_per_m2": 3.17, "asymmetry": 0.86}, "Cu": {"Vzz_1e21_V_per_m2": 3.47, "asymmetry": 0.21, "Vzz_axis": "at 89° to its shortest bond (to Ga)", "isotope": "63Cu", "quadrupole_coupling_size_MHz": 18.4, "highest_NQR_line_MHz": 9.29}, "Ga1": {"Vzz_1e21_V_per_m2": 5.59, "asymmetry": 0.68, "isotope": "69Ga", "quadrupole_coupling_size_MHz": 23.1, "highest_NQR_line_MHz": 12.4}, "Ga2": {"Vzz_1e21_V_per_m2": 3.91, "asymmetry": 0.73, "isotope": "69Ga", "quadrupole_coupling_size_MHz": 16.2, "highest_NQR_line_MHz": 8.77}, "Ga3": {"Vzz_1e21_V_per_m2": 3.57, "asymmetry": 0.33, "isotope": "69Ga", "quadrupole_coupling_size_MHz": 14.7, "highest_NQR_line_MHz": 7.51}}}, "ground_state": {"method": "r²SCAN", "program": "dft", "energy_above_hull_meV_per_atom": 15, "magnetic_order": "none"}, "notes_on_the_results": {"notes": ["By Löwdin's projections, Cu's d orbitals hold 9.67 electrons, and dxy + dx²−y² − (dxz + dyz)/2 − dz² is −0.02, with z along the axis of Vzz. These counts move charge from anions to cations, so they compare only between sites with like neighbours, and to about 0.03 electron. A positive imbalance makes Vzz more positive, but uneven p orbitals, which aren't counted, often outweigh it.", "At Y1, Y2, Y3, Ga1, Ga2 and Ga3, a coarser mesh of k-points may change the gradient by up to a quarter, or by 0.04 × 10²¹ V/m² where it is small.", "Where the asymmetry is near 1, Vzz's sign and axis say little."]}, "run_times": {"this_property": ["r²SCAN single point with electric field gradients, 2 runs (14 atoms): 16 s (288 k-points) and 38 s (735 k-points) on 16 vCPUs (AMD EPYC).", "r²SCAN single point (14 atoms, 288 k-points): 23 s on 16 vCPUs (AMD EPYC).", "Together these used 21 vCPU-minutes."]}}